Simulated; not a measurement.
{"formula": "SnTaNbO6", "space_group": "Cm", "property": "relaxed structure and formation energy", "method": {"name": "r²SCAN", "program": "dft", "known_error": "On layered and molecular crystals in our tests, it missed measured formation enthalpies by 0.09 eV per atom on average, and without dispersion forces made volumes 4% too large. Its competing phases and elements may have used any of our builds. Put on one zero, their energies agreed within 0.13 meV per atom in nine of ten, but about one magnetic run in fifty ended in another state."}, "notes": ["A learned potential took the relaxation's first steps, and DFT finished it. No distortion of lower symmetry was looked for, except any that an order of spins or orbitals brings, so the crystal may be unstable against one.", "The values with spin–orbit coupling rest on a further run, with no atom moved. All the others leave it out.", "The hull is built from a list of measured and predicted phases of these elements, in the same method. Most of those were relaxed by a learned potential and then loosely by DFT, which in a few left the potential's cell as it was.", "In our tests the cohesive energies of 22 transition metals missed by 0.4 eV per atom on average, and a compound carries its elements' errors in proportion.", "A label such as O1 counts that element's sites, in the structure's order.", "Our list of phases has no other structure of this formula, so none was compared.", "The gap in r²SCAN is typically 20 to 30% too narrow, by our tests."], "structure": {"cell": {"a": 9.937, "b": 3.839, "c": 7.643, "beta": 113.42}, "sites": [["Sn", "2a", 0, 0, 0], ["Ta", "2a", 0.1856, 0, 0.6486], ["Nb", "2a", 0.8271, 0, 0.4028], ["O", "2a", 0.0358, 0, 0.7371], ["O", "2a", 0.3076, 0, 0.4664], ["O", "2a", 0.3534, 0, 0.8748], ["O", "2a", 0.7009, 0, 0.1607], ["O", "2a", 0.7088, 0, 0.5972], ["O", "2a", 1.0049, 0, 0.3827]], "relaxed_in": "r²SCAN", "before_relaxation": {"source": "a calculated one, made by putting other elements into a structure from the Materials Project or the Crystallography Open Database and relaxing it with the learned potential PET-OMat", "space_group": "Cm", "cell": {"a": 10.189, "b": 3.877, "c": 7.67, "beta": 115.25}, "sites": [["Sn", "2a", 0, 0, 0], ["Ta", "2a", 0.1791, 0, 0.6414], ["Nb", "2a", 0.8221, 0, 0.4002], ["O", "2a", 0.0287, 0, 0.7226], ["O", "2a", 0.2987, 0, 0.4609], ["O", "2a", 0.344, 0, 0.8773], ["O", "2a", 0.6823, 0, 0.1526], ["O", "2a", 0.702, 0, 0.5916], ["O", "2a", 0.9918, 0, 0.3639]]}}, "values": {"formation_energy_eV_per_atom": -2.579, "energy_above_hull_meV_per_atom": 86, "cohesive_energy_eV_per_atom": 6.43, "band_gap_eV": 2.4, "gap_is_direct": false, "least_direct_gap_eV": 2.85, "density_g_per_cm3": 6.06, "volume_Å3_per_atom": 14.86, "magnetic_order": "none", "formation_energy_with_spin_orbit_eV_per_atom": -2.574, "band_gap_with_spin_orbit_eV": 2.38, "least_direct_gap_with_spin_orbit_eV": 2.81, "dimensions_of_bonding": 2, "is_polar": true, "nearest_neighbours_Å": {"Nb–O": 1.78, "Ta–O": 1.86, "Sn–O": 2.18}, "neighbours": {"Sn": "6 O (3 at 2.18 to 2.37 and 3 at 2.69 to 2.91 Å) [1 more O at 3.28 Å]", "Ta": "6 O at 1.86 to 2.18 Å [TaO₆ octahedron, uneven bonds, angles 75 to 104°]", "Nb": "6 O (5 at 1.78 to 2.23 and 1 at 2.57 Å)", "O1": "1 Ta at 1.86 Å, 1 Sn at 2.18 Å (Ta–O–Sn 142°) and 1 Nb at 2.57 Å", "O2": "2 Nb at 2.01 Å and 1 Ta at 2.18 Å", "O3": "1 Ta at 1.86 Å and 2 Sn at 2.37 Å", "O4": "1 Nb at 1.78 Å and 2 Sn at 2.69 Å", "O5": "2 Ta at 1.99 Å (149° apart) and 1 Nb at 2.23 Å", "O6": "1 Nb at 1.83 Å, 1 Ta at 2.11 Å (Nb–O–Ta 113°) and 1 Sn at 2.91 Å"}, "shortest_distances_of_other_pairs_Å": {"Ta–Nb": 3.3, "Sn–Ta": 3.74, "Sn–Sn": 3.84, "Ta–Ta": 3.84, "Nb–Nb": 3.84, "Sn–Nb": 3.97}, "lowest_mixture_of_other_formulas": [{"formula": "SnNb2O6", "space_group": "C2/c", "share_of_atoms": 0.5, "formation_energy_eV_per_atom": -2.587, "structure_is_from": "the Materials Project"}, {"formula": "SnTa2O6", "space_group": "C2/c", "share_of_atoms": 0.5, "formation_energy_eV_per_atom": -2.743, "structure_is_from": "the Materials Project"}], "energy_above_that_mixture_meV_per_atom": 86}, "notes_on_the_results": {"notes": ["Through its 6 O, Sn shares edges with 2 Sn, and corners with 4 Ta and 4 Nb. Through its 6 O, Ta shares edges with 3 Nb, and corners with 4 Sn and 2 Ta (Ta–O–Ta 149°). Through its 6 O, Nb shares edges with 3 Ta, and corners with 4 Sn and 2 Nb (Nb–O–Nb 146°).", "The strongest bonds, judged by their lengths, form layers, and the shortest contact between those is Sn–O at 2.69 Å. The longer bonds between the layers would make it count as three-dimensional if all were about 0.1 Å shorter, so calling it layered says little about how firmly the layers hold.", "The formation energy is relative to grey Sn, bcc Ta, bcc Nb and O₂ molecules.", "No moments survive from a start with parallel spins.", "The band gap is indirect, from a point near k = (0, 0.41, 0.5) to the zone-boundary point k = (1, 0, −0.5). The least direct gap lies at a point near k = (0.04, 0.37, 0.48). Here k is in the reciprocal axes of the conventional cell."]}, "run_times": {"relaxation_and_ground_state": ["The learned potential PET-MAD, first guess at the structure, which DFT may not use (9 atoms): 11 s on 4 vCPUs (Intel Xeon).", "r²SCAN single point, 2 runs (9 atoms): 8 s (50 k-points) and 15 s (72 k-points, spin-polarised) on 4 vCPUs (Intel Xeon).", "r²SCAN relaxation, 2 runs (9 atoms): 15 s (72 k-points, 10 steps) and 31 s (288 k-points, 2 steps) on 4 vCPUs.", "r²SCAN single point with band energies, 4 runs (9 atoms, 72 k-points): from 6 s (bands at 27 k-points) to 11 s (bands at 144 k-points) on 4 vCPUs, summing to 34 s.", "r²SCAN+SOC single point with band energies (9 atoms, 50 k-points, bands at 13 k-points): 5 s on 16 vCPUs (AMD EPYC).", "Together these used 8.9 vCPU-minutes."]}}